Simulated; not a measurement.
{"property": "adsorption energy", "adsorbate": "HexSH", "adsorbate_name": "hexanethiol", "adsorbate_formula": "C6H14S", "surface": "bare W(110)", "series": ["Adsorption of H2S and the thiols, RSH, on bare W(110), changing the group R", "Adsorption of HexSH on the close-packed faces of bare metals, changing the metal", "Adsorption of HexSH on the metals, nitrides and oxides that meet in selective deposition, changing the surface"], "definition": "The energy of the slab with one adsorbate, less those of the relaxed clean slab and the free adsorbate, so that a negative one means binding. It has no zero-point, thermal or spin–orbit term.", "method": "Plane-wave PAW DFT, with a dipole correction and Gaussian smearing of 0.2 eV, extrapolated to none. r²SCAN+rVV10 relaxed the slabs at a cutoff of 570 eV with a Γ-centred 3×3 mesh. rev-vdW-DF2 and vdW-DF2 each relaxed the lowest structure and its references again, with no search of its own (so a looser form may be lower in it) and with the slab scaled to its own lattice, at 510 eV (570 for vdW-DF2). The free adsorbate is in a box, at Γ with 0.01 eV of smearing, relaxed from a conformer that the learned potential OrbMol chose. The DFT code's cutoffs are the middle of a smooth edge, and its single points have its search for lower electronic states. The slab's runs have no spin.", "slab": "The slab was cut from the bulk crystal, with 4 atomic layers. The lowest 2 are held at the bulk's places. Its cell has 64 W, and one adsorbate on one side, which is 0.88 per nm².", "search": "The learned potential PET-MAD with D3 and another learned potential proposed poses from 240 starts and 48 further moves. DFT took a few steps in 13 trials, and went on to relax 6. The search was for the whole molecule, and didn't look for its reactions, whose products may lie much lower. Starts were put in contact, so a barrier may lie between the gas and a structure here.", "known_errors": "Against 16 measured energies of NH₃ and small organic molecules on Cu, Ag, Au and Pt, r²SCAN+rVV10 failed our check. It missed them by 0.22 eV on average (31% of their mean), always binding too strongly, and changes between like cases by 0.22 eV (42%). The other methods' errors in the energies were 11% in rev-vdW-DF2, 34% in vdW-DF2 and 55% in RPBE (4 cases). Against the RPA on its own structures, on Cu, Ru, Mo and TiN, r²SCAN+rVV10 bound molecules more strongly by 0.42 eV on average (44%, in 38 cases), and atoms and radicals by 0.45 eV (12%, in 17). rev-vdW-DF2 did so by 21% and 13%. In 70 random cases, two searches that were at least as thorough as this one differed by over 0.05 eV in five (by up to 1.2 eV, or about 50%), and in a sixth only one of them found a minimum with the molecule whole. So a lower structure is missed in a few per cent or more. In 25 cases, 1.3 to 2 times the area moved the energy by 0.02 eV on average (1%), and 0.19 at most. On ten metallic faces two more held layers moved CO's and O's energies by 0.06 eV on average (2%), and by 0.13 at most.", "adsorption_energy_eV": {"r²SCAN+rVV10": -2.35, "rev-vdW-DF2": -2.04, "vdW-DF2": -1.25}, "agreement": "The 3 functionals agree on the sign. They span 1.10 eV, or 47% of r²SCAN+rVV10's value.", "lower_product_from_another_start": {"about": "So in r²SCAN+rVV10 the whole adsorbate is at best metastable. The barrier to this wasn't calculated and may be high, and other products may lie lower.", "binding": "It is split into C6H13S (bonded to the surface's W) and H (bonded to the surface's W). Within the adsorbate 1 S–H bond opened.", "energy_from_the_same_zero_eV": {"r²SCAN+rVV10": -4.1, "rev-vdW-DF2": -3.62, "vdW-DF2": -2.64}}, "log10_of_the_desorption_rate_per_s": {"about": "Only an estimate, which takes the binding energy for the barrier. Its prefactor of 1e16 per second is assumed, and could be off by two or three powers of ten. Each 0.1 eV of error in the energy is about another, and r²SCAN+rVV10 mostly binds too strongly, so the true rate is probably higher, and may lie outside the range. A reaction may come first.", "150 °C": {"r²SCAN+rVV10": -12, "range_over_the_functionals": [-12, 1]}, "300 °C": {"r²SCAN+rVV10": -5, "range_over_the_functionals": [-5, 5]}}, "in_r²SCAN+rVV10": {"geometry": {"about": "A bond here is a distance within 0.4 Å of the sum of two covalent radii, or 0.3 Å with H.", "binding": "Its S is bonded to 2 W of the surface.", "bonds_to_the_surface": {"adsorbate S (which had bonds to 1 C and 1 H) to surface W": {"ang": [2.42, 2.43], "bond_index_ICOBI": [0.47, 0.46]}}, "height_of_its_lowest_S_over_the_outermost_W_ang": 2.04, "its_most_changed_bonds_free_and_adsorbed_ang": {"S–H": [[1.343, 1.365]], "S–C": [[1.823, 1.842]], "C–H": [[1.095, 1.105], [1.096, 1.102], [1.091, 1.094], [1.092, 1.095]]}, "angles_free_and_adsorbed_deg": {"at its bonded S": [[96.6], [95.0]]}, "largest_move_in_the_slab_but_for_H_ang": {"W": 0.08}, "shortest_distance_to_its_periodic_images_ang": 4.39}, "parts_of_the_energy_eV": {"straining_the_slab": 0.1, "straining_the_adsorbate": 0.08, "between_its_periodic_images_without_the_slab": 0.0, "joining_the_two_in_those_shapes": -2.53}, "rVV10's_term_within_the_whole_eV": -0.68, "bader_charges_e": {"net_on_the_adsorbate's_atoms": -0.26, "at_its_closest_bonds_before_and_after": {"adsorbate S (which had bonds to 1 C and 1 H)": [0.0, -0.28], "surface W": [-0.06, 0.13]}}, "dipole_of_the_free_adsorbate_debye": 1.62, "work_function_clean_and_covered_eV": [4.99, 3.81], "d_band_centre_of_the_clean_site_from_the_fermi_level_eV": {"W": 0.0}, "other_relaxed_structures": [{"binding": "Its S is bonded to 2 W of the surface.", "closest_bonds": ["adsorbate S (which had bonds to 1 C and 1 H) to surface W, 2.43 Å", "adsorbate S (which had bonds to 1 C and 1 H) to surface W, 2.43 Å"], "energy_from_the_same_zero_eV": -2.32}], "structure": {"about": "In Å, from the slab's nearest atom, with z along the outward normal.", "cell_ang": [[10.951, 0.0, 0.0], [-3.65, 10.325, 0.0], [0.0, 0.0, 31.0]], "adsorbate": ["C 6.12 -4.31 3.66", "C 4.60 -4.45 3.62", "C 3.89 -3.12 3.82", "C 2.39 -3.25 4.03", "C 1.70 -1.95 4.41", "C 1.65 -0.88 3.33", "S 0.48 -1.32 1.98", "H 6.61 -5.26 3.42", "H 6.46 -3.99 4.64", "H 6.46 -3.58 2.93", "H 4.27 -5.16 4.38", "H 4.28 -4.88 2.66", "H 4.33 -2.60 4.69", "H 4.11 -2.47 2.95", "H 2.21 -3.98 4.83", "H 1.93 -3.68 3.13", "H 2.22 -1.51 5.27", "H 0.68 -2.15 4.75", "H 1.30 0.08 3.70", "H 2.61 -0.74 2.82", "H -0.55 -1.64 2.81"], "nearest_atoms_of_the_slab": ["W 0.00 0.00 0.00", "W 0.97 -2.63 -0.01", "W 4.59 -5.19 -0.06", "W 2.79 -0.01 -0.09", "W 3.69 -2.59 -0.07", "W 6.41 -2.60 -0.07", "W -1.82 -2.62 -0.09", "W 7.33 -5.19 -0.06", "W 1.85 -5.19 -0.07", "W -2.73 -0.04 -0.06"]}}, "as_the_other_functionals_relaxed_it": {"rev-vdW-DF2": {"lattice_longer_by_percent": 0.3, "bond_from_its_S_to_W_ang": 2.44}, "vdW-DF2": {"lattice_longer_by_percent": 2.7, "bond_from_its_S_to_W_ang": 2.54}}, "orbital_levels_from_the_vacuum_eV": {"about": "An empty level within 1.2 eV of the vacuum is left out.", "r²SCAN+rVV10": {"free_adsorbate": {"highest_filled": -5.74}}}, "runs_below": "They are those on the slab with its adsorbate, and any that ran out of memory. The references' had like inputs, and are left out with their warnings. The first steps were stopped after six on purpose, which the DFT code can call a failure.", "run_times": ["run in the DFT code that needed more memory, 3 runs: 40 to 154 s each on 8 vCPUs (AMD EPYC).", "relaxations with a learned potential, and not DFT (85 atoms): 12 s on one shared H100.", "search for poses with the learned potential PET-MAD-S 1.6.0 and D3 (85 atoms): 1,093 s on 16 vCPUs (AMD EPYC).", "r²SCAN+rVV10 first steps from several poses in the DFT code, 4 runs (85 atoms): 1,556 to 2,596 s each on 8 vCPUs (AMD EPYC).", "r²SCAN+rVV10 relaxation, 6 runs (85 atoms): 254 to 2,291 s each on 8 vCPUs (AMD EPYC).", "r²SCAN+rVV10 single point, 5 runs (85 atoms): 259 to 521 s each on 16 vCPUs (AMD EPYC).", "rev-vdW-DF2 relaxation, 2 runs (85 atoms): 1,445 to 1,867 s each on 8 vCPUs (AMD EPYC).", "rev-vdW-DF2 single point, 2 runs (85 atoms): 101 to 114 s each on 16 vCPUs (AMD EPYC).", "vdW-DF2 relaxation, 2 runs (85 atoms): 1,036 to 1,399 s each on 16 vCPUs (AMD EPYC).", "vdW-DF2 single point, 2 runs (85 atoms): 121 to 122 s each on 16 vCPUs (AMD EPYC)."]}